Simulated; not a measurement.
{"formula": "SrCaCuGeSi2", "space_group": "Fmmm", "property": "optical response and colour of a metal", "method": {"name": "r²SCAN", "program": "dft", "known_error": "In our tests on 21 metals, its reflectance near 633 nm missed the measured one by 4 percentage points in the median, but by 19 to 28 in copper, TiN and AuAl₂, and in an earlier test by 38 in VN."}, "notes": ["The spectrum is that of independent particles, without local fields or spin–orbit coupling. The free electrons' damping isn't calculated, but taken as 0.1 eV. The transitions between bands are smeared by 0.1 eV, and their lifetimes, which would smooth peaks and dips, are left out.", "A reflectance is a flat surface's at normal incidence, and the colour is that of its mirror reflection in daylight. They and ε are means over polarisations. The film is free-standing and has that mean ε, and the sunlight is AM1.5G. The sphere is far smaller than the wavelength, and a value for a range is a mean over photon energy. The dip is the lowest clear local minimum from 390 to 750 nm, and its place is only rough.", "The lowest plasmon is taken as the first energy at which ε₁ rises through zero with an ε₂ under 2, or under 5 if that zero is sharp. The strongest peak of energy loss can lie far higher. Over 8 eV ε₁ often grazes zero, so the plasmon can be many eV wide, and another zero could have counted. Its energy hasn't been tested against measurement."], "values": {"unscreened_plasma_energy_of_free_electrons_eV": 1.91, "least_unscreened_plasma_energy_over_polarisations_eV": 1.47, "polarisation_of_plasmon_and_onset": "along a", "lowest_plasmon_eV": 13.53, "interband_onset_eV": null, "reflectance_percent": {"450 nm": 46, "550 nm": 42, "633 nm": 40, "650 nm": 40}, "permittivity_at_633_nm": {"ε1": 14, "ε2": 13}, "dip_in_reflectance": {"wavelength_nm": 400, "reflectance_percent": 42}, "interband_ε2": {"0.5 eV": 11, "0.75 eV": 13, "1 eV": 17, "1.25 eV": 9.0, "1.5 eV": 8.5, "2 eV": 14, "3 eV": 13, "5 eV": 6.7}, "colour_CIELAB": {"L*": 71, "a*": -1, "b*": -4, "C*": 4}, "sunlight_absorbed_by_an_opaque_piece_percent": 58, "daylight_through_a_10_nm_film_percent": 26, "width_of_hyperbolic_range_eV": 0.0, "absorption_of_a_small_sphere_in_water_um2_per_um3": {"400 to 700 nm": 10, "700 to 1350 nm": 5.0}, "mean_interband_ε2_from_800_to_2500_nm": 12}, "structure": {"cell": {"a": 8.182, "b": 9.004, "c": 14.229}, "sites": [["Sr", "8f", 0.25, 0.25, 0.25], ["Ca", "8h", 0, 0.2435, 0], ["Cu", "8i", 0, 0, 0.3377], ["Ge", "8i", 0, 0, 0.1661], ["Si", "16n", 0.2421, 0, 0.4184]], "relaxed_in": "r²SCAN", "starting_structure": "a calculated one from the Open Quantum Materials Database"}, "ground_state": {"method": "r²SCAN", "program": "dft", "energy_above_hull_meV_per_atom": 17, "magnetic_order": "none"}, "notes_on_the_results": {"notes": ["The free electrons' plasma energy is 1.91 eV (2.5 along a, 1.5 along b and 1.7 along c). The plasmon is given for light polarised along a, where the crystal conducts best. That polarisation's ε₁ first rises through zero at 0.64 eV, but with an ε₂ of 16 that is too damped to count as a plasmon. The lowest zero that is sharp, or has little loss, is the plasmon at 13.53 eV.", "Up to 8 eV, the mean ε₂ of the transitions between bands has local peaks of 17 at 1.0 eV and 18 at 2.4 eV. For light polarised along a, the ε₂ of the transitions between bands is already over 1 at 0.3 eV, the lowest energy that is looked at, so no onset is given. A clear window, in which it stays under 1 just above the plasmon, is looked for only where the plasmon lies under 5 eV.", "At 633 nm, by axis, ε is 18 + 19i along a, 5.4 + 5.8i along b and 18 + 16i along c. Depending on the polarisation, it reflects 48% along a, 27% along b and 46% along c, a contrast of 22 points by the unrounded values.", "The absorption of a small sphere of it in water has no strong, clear peak between 0.5 and 5 eV, but rises to 71 μm² per μm³ by 5 eV. The sphere's plasmon needs ε₁ near −3.5 and a small ε₂.", "From 3.44 eV to 6.14 eV, ε₁ is negative for one polarisation and positive for another, and that is the widest of several such stretches. But to count as hyperbolic it has to be larger in size than ε₂ in both, and no such range is 0.05 eV wide. Within that stretch it comes nearest at 4.14 eV, where ε is −3.4 + 11i along a, 3.5 + 9.1i along b and −4.2 + 11i along c."]}, "run_times": {"this_property": ["r²SCAN single point with independent-particle optics (12 atoms, 243 k-points, 157 bands, k·p interpolation between the k-points): 2.5 min on 4 vCPUs (Intel Xeon)."]}}